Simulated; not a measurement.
{"formula": "Cs3SrMn2Cl9", "space_group": "P-3m1", "property": "relaxed structure and formation energy", "method": {"name": "r²SCAN+U+rVV10 (U = 1.7 eV on Mn)", "program": "dft", "known_error": "On oxides and halides with a U in our tests, it missed measured formation enthalpies by 0.03 eV per atom and volumes by 2% on average. Its competing phases and elements may have used any of our builds. Put on one zero, their energies agreed within 0.13 meV per atom in nine of ten, but about one magnetic run in fifty ended in another state."}, "notes": ["A learned potential took the relaxation's first steps, and DFT finished it. No distortion of lower symmetry was looked for, except any that an order of spins or orbitals brings, so the crystal may be unstable against one.", "The hull is built from a list of measured and predicted phases of these elements, in the same method. Most of those were relaxed by a learned potential and then loosely by DFT, which in a few left the potential's cell as it was.", "The energies of the metals with a U, and of O₂, F₂ and Cl₂, each have a shift that is fitted to measured formation enthalpies.", "A label such as Cs1 counts that element's sites, in the structure's order.", "The formation energy is relative to bcc Cs, fcc Sr (ferromagnetic in r²SCAN+rVV10, unlike the real metal; the moments lower that metal by about 8 meV per Sr atom), Mn's fitted energy and Cl₂'s fitted energy.", "Our list of phases has no other structure of this formula, so none was compared.", "In our tests on five chlorides and bromides, the gap in r²SCAN with a U was up to 1.5 eV too narrow.", "r²SCAN+U+rVV10 can choose the wrong magnetic order, or give one to a crystal that really has none."], "structure": {"cell": {"a": 7.417, "c": 9.138}, "sites": [["Cs", "1a", 0, 0, 0], ["Cs", "2d", "1/3", "2/3", 0.3273], ["Sr", "1b", 0, 0, 0.5], ["Mn", "2d", "1/3", "2/3", 0.8456], ["Cl", "3e", 0.5, 0, 0], ["Cl", "6i", 0.1758, 0.8242, 0.682]], "relaxed_in": "r²SCAN+U+rVV10 (U = 1.7 eV on Mn)", "before_relaxation": {"source": "a calculated one from the Alexandria database", "space_group": "P-3m1", "cell": {"a": 7.521, "c": 9.278}, "sites": [["Cs", "1a", 0, 0, 0], ["Cs", "2d", "1/3", "2/3", 0.3226], ["Sr", "1b", 0, 0, 0.5], ["Mn", "2d", "1/3", "2/3", 0.844], ["Cl", "3e", 0.5, 0, 0], ["Cl", "6i", 0.1764, 0.8236, 0.683]]}}, "values": {"formation_energy_eV_per_atom": -2.191, "energy_above_hull_meV_per_atom": 13, "band_gap_eV": 4.95, "gap_is_direct": false, "least_direct_gap_eV": 4.97, "density_g_per_cm3": 3.49, "volume_Å3_per_atom": 29.02, "magnetic_order": "antiferromagnetic", "kind_of_order_is_decided_in_this_method": true, "net_moment_μB_per_formula_unit": 0.0, "dimensions_of_bonding": 3, "is_polar": false, "nearest_neighbours_Å": {"Mn–Cl": 2.52, "Sr–Cl": 2.8, "Cs–Cl": 3.68}, "neighbours": {"Cs1": "12 Cl (6 at 3.68 and 6 at 3.71 Å) [CsCl₁₂ cuboctahedron]", "Cs2": "12 Cl (3 at 3.68, 6 at 3.71 and 3 at 3.82 Å) [CsCl₁₂ cuboctahedron]", "Sr": "6 Cl at 2.80 Å [SrCl₆ octahedron]", "Mn": "6 Cl (3 at 2.52 and 3 at 2.56 Å) [MnCl₆ octahedron]", "Cl1": "2 Mn at 2.56 Å (180° apart) and 4 Cs (2 at 3.68 and 2 at 3.71 Å)", "Cl2": "1 Mn at 2.52 Å, 1 Sr at 2.80 Å and 4 Cs (1 at 3.68, 2 at 3.71 and 1 at 3.82 Å)"}, "lowest_mixture_of_other_formulas": [{"formula": "CsMnCl3", "space_group": "R-3m", "share_of_atoms": 0.5, "formation_energy_eV_per_atom": -1.982, "structure_is_from": "the Materials Project"}, {"formula": "CsSr2Cl5", "space_group": "P2_1/c", "share_of_atoms": 0.267, "formation_energy_eV_per_atom": -2.736, "structure_is_by_analogy": true}, {"formula": "Cs2MnCl4", "space_group": "I4/mmm", "share_of_atoms": 0.233, "formation_energy_eV_per_atom": -2.071, "structure_is_from": "the Materials Project"}], "energy_above_that_mixture_meV_per_atom": 13}, "notes_on_the_results": {"notes": ["Through its 6 Cl, Sr shares corners with 6 Mn. Through its 6 Cl, Mn shares corners with 3 Sr and 3 Mn (Mn–Cl–Mn 180°). That count leaves out Cs.", "Occupations of the d shells' natural orbitals, out of 1 for each spin, with U = 1.7 eV on Mn: Mn, majority 1.00 × 3, 0.99 × 2 and minority 0.09 × 2, 0.03 × 3.", "The band gap is indirect, from A to Γ. The least direct gap lies at A."]}, "run_times": {"relaxation_and_ground_state": ["The learned potential PET-OMat, first guess at the structure, which DFT may not use (15 atoms): 8 s on 4 vCPUs (AMD EPYC).", "r²SCAN+U+rVV10 single point, 7 runs (spin-polarised): from 16 s (15 atoms, 18 k-points, light settings) to 25 s (30 atoms, 9 k-points, light settings) on 4 vCPUs (Intel Xeon), summing to 2.4 min.", "r²SCAN+U+rVV10 single point, 6 runs (spin-polarised): from 12 s (30 atoms, 18 k-points, light settings) to 28 s (15 atoms, 100 k-points) on 16 vCPUs (Intel Xeon), summing to 2.0 min.", "r²SCAN+U+rVV10 relaxation (15 atoms, 18 k-points, spin-polarised, 5 steps): 15 s on 16 vCPUs (Intel Xeon).", "r²SCAN+U+rVV10 single point with band energies, 2 runs (15 atoms, 100 k-points, spin-polarised): 28 s (bands at 24 k-points) and 36 s (bands at 6 k-points) on 16 vCPUs (Intel Xeon).", "Together these used 63 vCPU-minutes."]}}